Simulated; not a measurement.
{"formula": "Ca5Au2Sb", "space_group": "I4/mcm", "property": "Mössbauer parameters", "of": {"nucleus": "121Sb"}, "method": {"name": "r²SCAN", "program": "dft", "known_error": "In our tests its isomer shifts missed 16 measured ones by 0.5 mm/s on average, and its quadrupole couplings missed 83 measured ones of various elements, three of them Sb's, by 10% in the median."}, "notes": ["The parameters are for atoms at rest. Velocities are for the γ ray of 37.13 keV. The coupling is eQVzz, for the ground level's tabulated quadrupole moment Q of −543 mb (Stone, IAEA, INDC(NDS)-0833, 2021).", "The hyperfine field rests on the calculated magnetic order, leaves out its orbital and dipolar parts, and isn't given as a value. At Sb in Pd₂MnSb it was 15% too large (Phys. Rev. C 13, OSTI 7362589).", "The isomer shift is against InSb, from the density at the nucleus by a straight line that is fitted to the measured shifts of 16 sites. In our tests that line put InSb itself at +0.47 mm/s, and not at zero. How well it ranks similar crystals hasn't been tested.", "Spin–orbit coupling is left out, which can move the gradients at and beside Au and Sb. In our tests it moved some heavy elements' by next to nothing, and Bi's in Bi₂Se₃ by over half.", "The gradients are those of the magnetic state, whose order, uneven filling of the orbitals or slight distortion can give a site a gradient or an asymmetry that the structure's symmetry forbids."], "caution": "The crystal's structure or ground state is in some doubt; see the notes after the results.", "structure": {"cell": {"a": 7.95, "c": 14.613}, "sites": [["Ca", "4c", 0, 0, 0], ["Ca", "16l", 0.1692, 0.6692, 0.1392], ["Au", "8h", 0.373, 0.873, 0], ["Sb", "4a", 0, 0, 0.25]], "relaxed_in": "r²SCAN", "starting_structure": "a calculated one, made by putting other elements into a structure from the Materials Project or the Crystallography Open Database and relaxing it with the learned potential PET-OMat"}, "values": {"sites": {"Sb": {"isomer_shift_mm_per_s": 1.14, "quadrupole_coupling_mm_per_s": -0.29, "Vzz_1e21_V_per_m2": 0.66, "asymmetry": 0, "Vzz_axis": "along c (towards a neighbouring Ca)", "contact_hyperfine_field_T": null}}}, "ground_state": {"method": "r²SCAN", "program": "dft", "energy_above_hull_meV_per_atom": 27, "magnetic_order": "ferromagnetic"}, "notes_on_the_results": {"notes": ["At Sb the calculation gives a contact hyperfine field of +5.9 T, counted as positive along the crystal's net spin moment.", "By Löwdin's projections, Sb's valence shell holds 1.62 s and 4.30 p electrons, of which the p orbital along the axis of Vzz holds 1.42 electrons, and the two across it 1.44 each on average. These counts move charge from anions to cations, so they compare only between sites with like neighbours, and to about 0.03 electron. In our tests an imbalance of under 0.2 electron followed the gradient poorly. In a few test crystals an s electron was worth about −19 mm/s of shift, and a p electron +1.", "The remaining notes are on the crystal's structure and ground state.", "DFT often gives a metal weak moments that the real one lacks, so this one's may not be real."]}, "run_times": {"this_property": ["r²SCAN single point with electric field gradients, 2 runs (16 atoms, spin-polarised): 41 s (200 k-points) and 1.7 min (432 k-points) on 16 vCPUs (AMD EPYC).", "r²SCAN single point (16 atoms, 200 k-points, spin-polarised): 56 s on 16 vCPUs (AMD EPYC).", "Together these used 53 vCPU-minutes."]}}